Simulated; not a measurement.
{"formula": "SrCa3N", "space_group": "P2_1/c", "property": "orbital make-up of the electronic states", "method": {"name": "r²SCAN+rVV10, with Löwdin's projections of the states", "program": "our DFT code", "known_error": "In our tests on 61 crystals, our DFT code and VASP agreed within 0.05 eV on a centre and 1 point on a share nine times in ten, but another choice of orbitals often changes a share by 10 to 60% of itself, and typically moves a centre by 0.1 eV, or by 0.3 for an early metal's d and 0.7 for a metal's p."}, "notes": ["Our DFT code projects the states on free atoms' orbitals, made orthogonal by Löwdin's method, and our own script averages over energy, so counts and shares are approximate."], "caution": "Some of these results are doubtful; see the notes after them.", "values": {"filled_shells": null, "shares_at_the_fermi_level_percent": null}, "structure": {"cell": {"a": 11.202, "b": 6.534, "c": 8.824, "beta": 98.52}, "sites": [["Sr", "4e", 0.0773, 0.1786, 0.1874], ["Ca", "4e", 0.2424, 0.6568, 0.0633], ["Ca", "4e", 0.3628, 0.086, 0.9485], ["Ca", "4e", 0.4536, 0.5675, 0.8261], ["N", "4e", 0.4447, 0.7368, 0.5656]], "relaxed_in": "r²SCAN+rVV10", "starting_structure": "a calculated one from the Alexandria database"}, "ground_state": {"method": "r²SCAN+rVV10", "program": "our DFT code", "energy_above_hull_meV_per_atom": 75, "magnetic_order": "ferromagnetic", "kind_of_order_is_decided_in_this_method": false}, "notes_on_the_results": {"notes": ["A run for this analysis departs from the ground state's: a moment differs by 0.61 μB. So one of the two isn't converged, or they are in different states. For that reason its figures, which follow, don't count as the crystal's values. Filled states per atom, of the shells that this analysis covers, with their centre, and in brackets their mean energies around the 10% and the 90% mark: N 2p, 4.9 electrons at −2.74 eV (−3.42 to −1.85). Energies are from the Fermi level, and states are counted down to −12 eV. A shell may have gaps between its marks, and a little weight in a distant band can pull either one far out.", "A run for this analysis departs from the ground state's: a moment differs by 0.61 μB. So one of the two isn't converged, or they are in different states. For that reason its figures, which follow, don't count as the crystal's values. States at the Fermi level, per eV and per atom of each element: Sr 4d 0.869, Ca 3d 0.283 and N 2p 0.077. So the states there are 36% Sr 4d, 35% Ca 3d, 3% N 2p and 25% in other orbitals. The d shells of Sr and Ca are wide enough to take in part of their neighbours' states, so their shares can be too high. All the states, of both spins, per eV and atom: 0.480 at the Fermi level. Below it they average 0.717 over 0.3 eV and 0.491 over 1.5 eV, and above it 0.800 and 0.883. Averaged over about 0.1 eV, the curve that gives those means has 0.755 at its own Fermi level, so the figures at the Fermi level depend much on how the states are smeared and sampled. Within 1.5 eV of the Fermi level, and averaged over about 0.1 eV, that density is highest (1.33) at +1.35 eV. It is lowest (0.31) at −1.20 eV.", "The remaining notes are on the crystal's structure and ground state.", "The magnetic order is undecided, since a rougher run with opposed spins, which are slight within the atomic spheres, ended near or below parallel spins and wasn't followed up. DFT often gives a metal weak moments that the real one lacks, so this one's may not be real."]}, "run_times": {"this_property": ["Our DFT code, r²SCAN+rVV10 single point with density of states, 3 runs (20 atoms, 480-point k-mesh for the density of states, spin-polarised): from 13 min to 27 min (both of those: 96 k-points) on 32 vCPUs (Intel Xeon), summing to 54 min.", "Our DFT code, r²SCAN+rVV10 single point with density of states, 3 runs (20 atoms, 240 k-points, 480-point k-mesh for the density of states, spin-polarised): 8.9 to 19 min each on 16 vCPUs (AMD EPYC), summing to 39 min.", "Together these used 39 vCPU-hours.", "Of these, the runs added for the analysis of the shells (methods run: r²SCAN+rVV10) used 25 vCPU-hours.", "Of these, the runs added for the analysis of the Fermi level (methods run: r²SCAN+rVV10) used 14 vCPU-hours.", "A calculation may also rest on runs that weren't added for it."]}}